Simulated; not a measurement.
{"material": "amorphous SiO₂/largely crystalline HfO₂ with an oxide layer of 75% Ba and 25% Gd", "family": "dipole layers between amorphous silica and largely crystalline hafnia", "design": {"dopant": "Gd", "codopant": "Ba", "share": 75}, "added_cations_1e14_per_cm2": {"Ba": 5.44, "Gd": 1.81}, "method": "Learned potentials made this structure. NEP89 quenched the two films, and PET-MAD relaxed them, and then, with every mass set to 25 u, melted the middle of the stack at 5000 K, held it at 3200 K for 4.5 ps, cooled it to 1400 K in 9 ps and then to 100 K, and relaxed it. r²SCAN in VASP at 420 eV (PAW, Γ point, dipole correction) then relaxed it for up to 12 steps, towards 0.12 eV/Å. Atoms tagged 0 stayed where the potentials put them, and those tagged 2 moved as one body. A threshold shift is the vacuum step of a blank, which is the same stack with a layer of HfO₂, less this stack's. The learned potential is poor for open 4f shells, so it melted Y in place of Gd, and only the DFT relaxation tells the two apart. There Gd is trivalent, with its 4f electrons held in the core, so their levels are left out of the gap. Our DFT code has no PAW file of Eu, Gd or Yb with 4f in the core, so VASP calculated these cells. The undoped ones are our DFT code's.", "check_against_measurements": "This method missed its check: for six elements, differences between mean shifts were 0.32 V off, where 0.25 was allowed and predicting no change gives 0.44. That supports a large change's direction, and not its size. The other quantities are unchecked. No measured shift was compared for Ba. Measured with Gd alone, in other stacks: about −0.35 V from a cap of unknown dose, though +0.11 V without the gate's silicon overlayer (Caraveo-Frescas et al., Applied Physics Letters, 2012).", "limits": "There is no silicon channel, gate metal or fixed charge, and the layer was put at the interface by hand. The potentials have no explicit long-range electrostatics. PET-MAD's energies favour large dipoles more than r²SCAN's do, so it probably exaggerates differences between layers. The slab's free faces can set its gap. The melt's height is fixed by an assumed volume for each oxide, which the added thickness mostly repeats.", "note": "This is one small glass. Its step scatters from glass to glass by 0.6 to 1.2 V, depending on the layer, so only the mean of many is a prediction. A state's shares are of its weight inside VASP's PAW spheres, and another division would give other shares.", "zero_of_the_shifts": "The blank only adds HfO₂ to HfO₂, which should shift nothing, yet its vacuum step lies 0.26 ± 0.05 V from that of the stack with no layer, for an unknown cause. So the zero of these shifts is unsure by about that much, and those from the blank were mostly more negative than the measured ones.", "threshold_shift_of_all_cells_V": {"mean": -1.005, "standard_error": 0.079, "cells": 126, "mean_from_the_stack_with_no_layer": -0.74}, "r2SCAN": {"vacuum_step_hafnia_less_silica_eV": -0.958, "slab_gap_eV": 3.493, "highest_filled_state_shares": {"O": 0.96, "Si": 0.01, "Hf": 0.0, "Gd": 0.0, "Ba": 0.03}, "lowest_empty_state_shares": {"O": 0.3, "Si": 0.01, "Hf": 0.1, "Gd": 0.35, "Ba": 0.23}, "threshold_shift_V": -0.332, "largest_force_left_eV_per_angstrom": 0.373, "dopants": {"Ba": {"effective_coordination_number": 5.01, "oxygen_bond_angstrom": 2.657, "share_of_its_oxygens_on_Si": 0.36, "share_of_its_oxygens_on_Hf": 0.59}, "Gd": {"effective_coordination_number": 4.73, "oxygen_bond_angstrom": 2.222, "share_of_its_oxygens_on_Si": 0.33, "share_of_its_oxygens_on_Hf": 0.56}}, "Si_O_Si_bridges": 46, "oxygens_on_one_Si": 5, "O_O_bonds": 0}, "structure_from_the_learned_potentials": {"cell_angstrom": [10.5, 10.5, 30.0], "elements": "O O O Si O Si Si Si Si O O O Si O O Si O O Si O Si O O Si O Si O Si O Si O O O O O Si O O Si O Si O O O O O O Si O O O O O O O Si O Si Si Si Si O Si O O O O O Si O O O O Hf O Hf Hf O O O O O O O O O Hf Hf O O O Hf O Hf O O O O Hf O Hf O O O Hf O Hf Hf O O O O Hf Hf Hf O Hf Hf O Hf O O O Hf Hf Hf O O O Hf O Hf O O O O O O O O Hf O O O Gd O Gd O O Ba O Ba O Ba Ba O Ba O Ba O O", "tags": "10100111100101111100001100001000111111010101001000010001111010110101010022122122122221112121112222212211211121221221111211112212122111212111122211111111111111111", "positions_angstrom": [[3.004, 5.306, 10.334], [8.64, 5.703, 7.749], [2.226, 9.794, 9.329], [5.654, 4.928, 6.939], [6.681, 10.021, 9.048], [5.947, 0.95, 9.337], [0.694, 3.781, 12.033], [3.701, 6.483, 11.202], [1.7, 4.857, 9.454], [6.353, 4.644, 8.386], [8.553, 8.902, 7.631], [1.239, 2.316, 12.491], [1.719, 0.686, 8.73], [8.861, 9.288, 12.862], [8.121, 5.977, 12.668], [9.363, 10.24, 11.701], [7.004, 1.95, 10.088], [0.482, 10.422, 11.947], [2.967, 1.622, 6.161], [2.766, 3.223, 5.85], [8.082, 9.222, 9.128], [2.188, 3.916, 8.219], [7.383, 7.915, 9.895], [1.639, 1.025, 11.568], [8.873, 7.211, 5.602], [7.969, 4.474, 8.596], [9.904, 9.843, 5.59], [2.728, 4.519, 6.803], [9.655, 3.904, 12.467], [0.227, 0.651, 6.131], [0.451, 7.987, 6.971], [4.494, 1.259, 5.667], [4.762, 0.708, 10.388], [9.19, 9.844, 10.128], [8.328, 4.622, 10.187], [3.164, 8.511, 9.361], [1.428, 1.547, 10.05], [3.639, 4.489, 14.603], [8.563, 2.838, 6.208], [3.03, 0.393, 12.006], [8.208, 5.837, 6.178], [8.63, 1.204, 11.958], [2.876, 1.287, 7.755], [7.234, 3.449, 12.28], [8.455, 3.114, 7.822], [5.592, 3.574, 6.074], [3.564, 6.412, 12.807], [9.53, 8.482, 6.417], [0.432, 0.506, 7.746], [6.58, 5.996, 6.131], [1.726, 0.815, 5.469], [2.852, 7.84, 10.827], [4.114, 5.325, 7.065], [0.811, 6.047, 8.758], [7.326, 1.817, 5.792], [2.678, 5.478, 13.833], [5.598, 9.154, 11.62], [4.806, 0.076, 12.11], [5.83, 8.137, 10.381], [1.43, 6.865, 7.506], [7.166, 1.946, 11.684], [1.761, 5.754, 6.354], [8.291, 4.637, 11.838], [0.741, 4.07, 10.46], [8.563, 4.352, 5.522], [5.264, 6.658, 10.846], [5.712, 1.647, 7.906], [4.754, 8.56, 9.21], [5.797, 2.002, 6.335], [1.819, 6.502, 14.731], [2.737, 7.598, 8.136], [9.898, 2.016, 5.827], [8.198, 3.036, 22.718], [9.672, 10.035, 24.102], [2.538, 5.039, 17.209], [9.674, 3.035, 24.103], [1.835, 8.285, 22.999], [6.432, 8.234, 20.684], [0.468, 4.783, 24.47], [2.948, 6.535, 22.715], [4.553, 4.379, 19.789], [5.669, 6.537, 22.521], [8.527, 1.286, 24.531], [3.276, 4.785, 24.529], [8.196, 6.538, 22.719], [9.293, 5.722, 17.406], [5.887, 2.999, 20.408], [2.968, 8.315, 18.602], [0.467, 8.286, 24.473], [4.47, 8.241, 17.38], [5.668, 10.035, 22.522], [5.722, 10.174, 20.375], [1.369, 6.676, 18.831], [0.232, 6.712, 20.492], [0.421, 3.034, 22.515], [5.716, 1.285, 24.478], [2.95, 3.035, 22.714], [8.527, 8.287, 24.531], [4.422, 3.034, 24.105], [3.895, 9.728, 19.695], [7.085, 1.286, 23.006], [3.274, 1.286, 24.528], [3.638, 1.183, 17.373], [7.026, 3.029, 18.734], [7.087, 4.786, 23.005], [6.72, 10.428, 18.689], [5.683, 6.346, 20.306], [0.15, 9.98, 20.315], [0.419, 10.034, 22.516], [6.919, 4.769, 20.913], [0.419, 6.536, 22.516], [8.528, 4.788, 24.53], [0.374, 9.751, 16.838], [7.083, 8.287, 23.008], [1.837, 4.784, 22.999], [9.573, 10.154, 18.336], [2.735, 4.952, 19.176], [2.94, 1.1, 19.193], [1.569, 1.232, 20.861], [4.419, 10.035, 24.106], [9.531, 8.237, 20.203], [3.834, 6.746, 19.624], [1.595, 4.816, 20.864], [8.371, 4.661, 18.774], [1.836, 1.286, 22.999], [9.672, 6.536, 24.102], [1.917, 2.964, 18.98], [5.716, 4.785, 24.475], [1.853, 8.407, 16.81], [4.42, 6.534, 24.105], [5.671, 3.034, 22.521], [8.268, 1.303, 18.505], [9.634, 4.917, 20.284], [9.856, 8.271, 15.881], [3.274, 8.285, 24.527], [1.547, 8.337, 20.891], [0.467, 1.286, 24.47], [4.515, 1.545, 20.304], [6.725, 6.012, 18.634], [9.597, 1.245, 20.342], [0.283, 2.934, 20.282], [2.947, 10.036, 22.715], [8.196, 10.036, 22.718], [5.715, 8.285, 24.48], [0.791, 6.443, 16.676], [8.049, 1.149, 16.563], [8.393, 7.623, 14.123], [1.529, 10.073, 18.723], [6.834, 7.812, 15.424], [7.868, 8.165, 17.881], [9.614, 2.997, 18.513], [9.162, 1.762, 14.53], [6.958, 1.279, 20.93], [2.414, 2.704, 15.954], [5.098, 6.096, 16.248], [0.727, 0.611, 15.512], [2.283, 8.97, 13.788], [6.029, 1.182, 12.52], [5.528, 10.277, 16.068], [1.563, 4.796, 12.879], [4.506, 10.091, 13.693]]}, "structure_after_r2SCAN": {"cell_angstrom": [10.5, 10.5, 30.0], "elements": "O O O Si O Si Si Si Si O O O Si O O Si O O Si O Si O O Si O Si O Si O Si O O O O O Si O O Si O Si O O O O O O Si O O O O O O O Si O Si Si Si Si O Si O O O O O Si O O O O Hf O Hf Hf O O O O O O O O O Hf Hf O O O Hf O Hf O O O O Hf O Hf O O O Hf O Hf Hf O O O O Hf Hf Hf O Hf Hf O Hf O O O Hf Hf Hf O O O Hf O Hf O O O O O O O O Hf O O O Gd O Gd O O Ba O Ba O Ba Ba O Ba O Ba O O", "tags": "10100111100101111100001100001000111111010101001000010001111010110101010022122122122221112121112222212211211121221221111211112212122111212111122211111111111111111", "positions_angstrom": [[3.021, 5.266, 10.273], [8.64, 5.703, 7.749], [2.226, 9.787, 9.326], [5.654, 4.928, 6.939], [6.681, 10.021, 9.048], [5.932, 0.943, 9.34], [0.689, 3.769, 12.016], [3.783, 6.417, 11.105], [1.689, 4.846, 9.443], [6.353, 4.644, 8.386], [8.553, 8.902, 7.631], [1.28, 2.323, 12.495], [1.719, 0.686, 8.73], [8.893, 9.193, 12.817], [8.123, 5.908, 12.579], [9.353, 10.216, 11.702], [6.986, 1.914, 10.127], [0.467, 10.434, 11.952], [2.967, 1.622, 6.161], [2.766, 3.223, 5.85], [8.082, 9.222, 9.128], [2.188, 3.916, 8.219], [7.409, 7.899, 9.849], [1.642, 1.01, 11.575], [8.873, 7.211, 5.602], [7.969, 4.474, 8.596], [9.904, 9.843, 5.59], [2.728, 4.519, 6.803], [9.647, 3.817, 12.445], [0.227, 0.651, 6.131], [0.451, 7.987, 6.971], [4.494, 1.259, 5.667], [4.734, 0.673, 10.37], [9.188, 9.855, 10.12], [8.345, 4.549, 10.171], [3.18, 8.513, 9.35], [1.423, 1.537, 10.056], [3.742, 4.096, 14.266], [8.563, 2.838, 6.208], [3.022, 0.359, 12.0], [8.208, 5.837, 6.178], [8.58, 1.143, 12.028], [2.876, 1.287, 7.755], [7.207, 3.403, 12.294], [8.455, 3.114, 7.822], [5.592, 3.574, 6.074], [3.744, 6.225, 12.695], [9.53, 8.482, 6.417], [0.432, 0.506, 7.746], [6.58, 5.996, 6.131], [1.726, 0.815, 5.469], [2.924, 7.802, 10.816], [4.114, 5.325, 7.065], [0.811, 6.047, 8.758], [7.326, 1.817, 5.792], [2.854, 5.269, 13.684], [5.611, 9.118, 11.566], [4.776, 0.017, 12.079], [5.852, 8.132, 10.305], [1.43, 6.865, 7.506], [7.125, 1.89, 11.73], [1.761, 5.754, 6.354], [8.284, 4.542, 11.811], [0.731, 4.055, 10.444], [8.563, 4.352, 5.522], [5.32, 6.619, 10.678], [5.712, 1.647, 7.906], [4.764, 8.578, 9.148], [5.797, 2.002, 6.335], [2.251, 6.328, 14.724], [2.737, 7.598, 8.136], [9.898, 2.016, 5.827], [8.344, 2.58, 22.5], [9.818, 9.579, 23.884], [2.717, 4.544, 17.005], [9.819, 2.579, 23.885], [1.98, 7.829, 22.781], [6.556, 7.779, 20.46], [0.613, 4.327, 24.252], [3.093, 6.079, 22.497], [4.7, 3.926, 19.584], [5.814, 6.081, 22.303], [8.672, 0.83, 24.313], [3.421, 4.329, 24.311], [8.342, 6.082, 22.501], [9.39, 5.118, 17.069], [6.016, 2.562, 20.21], [3.074, 7.889, 18.461], [0.613, 7.83, 24.255], [4.52, 7.871, 17.19], [5.813, 9.579, 22.304], [5.835, 9.73, 20.176], [1.517, 6.176, 18.63], [0.404, 6.248, 20.291], [0.567, 2.578, 22.297], [5.862, 0.829, 24.26], [3.096, 2.579, 22.496], [8.673, 7.831, 24.313], [4.567, 2.578, 23.887], [4.019, 9.31, 19.514], [7.231, 0.83, 22.788], [3.42, 0.83, 24.31], [3.829, 0.834, 17.228], [7.158, 2.58, 18.547], [7.232, 4.33, 22.787], [6.839, 9.965, 18.503], [5.82, 5.883, 20.094], [0.316, 9.539, 20.141], [0.564, 9.578, 22.298], [7.055, 4.312, 20.711], [0.565, 6.08, 22.298], [8.674, 4.332, 24.312], [0.471, 9.376, 16.731], [7.229, 7.831, 22.79], [1.982, 4.328, 22.781], [9.691, 9.707, 18.256], [2.891, 4.494, 18.964], [3.096, 0.677, 19.015], [1.727, 0.793, 20.678], [4.564, 9.579, 23.888], [9.717, 7.776, 20.025], [3.991, 6.282, 19.376], [1.736, 4.363, 20.661], [8.5, 4.188, 18.541], [1.981, 0.83, 22.781], [9.818, 6.08, 23.884], [2.055, 2.525, 18.816], [5.862, 4.329, 24.257], [1.88, 8.005, 16.75], [4.565, 6.078, 23.887], [5.817, 2.578, 22.303], [8.394, 0.842, 18.467], [9.773, 4.542, 20.017], [9.966, 7.9, 15.783], [3.42, 7.829, 24.309], [1.728, 7.884, 20.663], [0.613, 0.83, 24.252], [4.668, 1.099, 20.136], [6.872, 5.553, 18.438], [9.767, 0.797, 20.215], [0.453, 2.49, 20.098], [3.092, 9.58, 22.497], [8.341, 9.58, 22.5], [5.861, 7.829, 24.262], [0.929, 5.992, 16.466], [8.281, 0.74, 16.498], [8.488, 7.478, 14.058], [1.66, 9.705, 18.555], [6.892, 7.563, 15.363], [7.988, 7.735, 17.786], [9.745, 2.519, 18.4], [9.39, 1.609, 14.603], [7.119, 0.835, 20.691], [2.675, 2.257, 15.647], [5.153, 5.774, 16.032], [0.9, 0.218, 15.395], [2.326, 8.773, 13.706], [5.956, 1.148, 12.54], [5.701, 9.932, 15.946], [1.514, 4.844, 12.841], [4.482, 9.964, 13.643]]}, "run_times": ["melt and quench of 2 cells with the learned potential PET-MAD, 64 runs (161 atoms): 1,948 to 7,378 s each on 4 vCPUs (AMD EPYC, Intel Xeon).", "r²SCAN relaxation in VASP, 126 runs (161 atoms): 1,208 to 7,001 s each on 16 vCPUs (AMD EPYC, Intel Xeon).", "HSE06 single point in VASP, 4 runs (161 atoms): 1,937 to 2,268 s each on 16 vCPUs (AMD EPYC)."]}